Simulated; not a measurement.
{"formula": "BaDyFe4O7", "space_group": "P2_1", "property": "refractive index and optical absorption", "method": {"name": "r²SCAN+U by independent particles, moved to HSE06's gap, without excitons, local fields, phonons or spin–orbit coupling", "program": "our DFT code", "known_error": "We have no test on magnets or with 4f electrons held in the core, and in our tests on 54 other crystals with direct gaps over 1.2 eV, it missed the refractive index measured below the gap by 3% on average."}, "notes": ["In a magnet one shift for all transitions is crude, and those within an ion's own shell, which colour many such crystals, are missing. The 4f electrons of Dy are held in the core, so every transition from or to them is missing, and the real crystal can absorb light below these onsets.", "The onsets share the error of HSE06's gap. In our tests on 44 magnetic insulators of 3d metals, HSE06 missed the measured gap, mostly an edge of absorption, by 0.7 eV on average, and was usually too wide.", "Coordinates of k are in the reciprocal axes of the conventional cell.", "The remaining notes are on the crystal's structure and ground state.", "Dy is calculated as trivalent, with its 4f electrons held in the core, so their moment and levels are left out. Its PAW file is pslibrary's, regenerated with an added f projector that was set by agreement with VASP.", "In our tests on oxides, the gap in r²SCAN with a U missed measured ones by 0.5 eV on average, and was about as often too wide as too narrow.", "r²SCAN+U can choose the wrong magnetic order, or give one to a crystal that really has none.", "With a U, an order of the d orbitals can distort a crystal far more than it really does."], "caution": "The crystal's structure or ground state is in some doubt; see the notes after the results.", "values": {"refractive_index_at_long_wavelengths": 2.07, "electronic_permittivity": 4.27, "refractive_index_at_589_nm": 2.23, "refractive_index_at_589_nm_by_polarisation": {"at 42° from c": 2.16, "at 43° from a": 2.26, "along b": 2.29}, "birefringence_at_long_wavelengths": 0.041, "birefringence_at_589_nm": 0.131, "abbe_number": null, "onset_of_direct_absorption_at_1_per_μm_eV": 2.34, "onset_above_band_gap_eV": 0.02, "onset_of_direct_absorption_at_10_per_μm_eV": 3.67, "direct_absorption_at_589_nm_per_μm": 0, "efficiency_of_an_ideal_solar_cell_0.5_μm_thick_by_direct_absorption_percent": 13.9}, "structure": {"cell": {"a": 6.264, "b": 9.175, "c": 6.289, "beta": 91}, "sites": [["Ba", "2a", 0.2308, 0, 0.2655], ["Dy", "2a", 0.2462, 0.2522, 0.7522], ["Fe", "2a", 0.0087, 0.8739, 0.7678], ["Fe", "2a", 0.2433, 0.6263, 0.4942], ["Fe", "2a", 0.2836, 0.6301, 0.9731], ["Fe", "2a", 0.4971, 0.8701, 0.7299], ["O", "2a", 0.0291, 0.2421, 0.4581], ["O", "2a", 0.0481, 0.7786, 0.0343], ["O", "2a", 0.2192, 0.4959, 0.74], ["O", "2a", 0.2379, 0.495, 0.2322], ["O", "2a", 0.2441, 0.0001, 0.7195], ["O", "2a", 0.438, 0.2194, 0.0567], ["O", "2a", 0.457, 0.7763, 0.4368]], "relaxed_in": "r²SCAN+U (U = 2.5 eV on Fe)", "starting_structure": "a calculated one from the Materials Project"}, "ground_state": {"method": "r²SCAN+U", "program": "our DFT code", "energy_above_hull_meV_per_atom": 45, "magnetic_order_without_4f_moments": "ferrimagnetic"}, "notes_on_the_results": {"notes": ["Every transition is moved up by 0.56 eV, which makes the least direct gap 2.34 eV, as in HSE06. The band gap in HSE06 is 2.31 eV, and without a phonon or the flip of a spin nothing is absorbed between the two.", "The transition across r²SCAN+U's least direct gap, at a point near k = (0.19, 0.18, −0.04), is weak: its Kane energy 2|p|²/m is 0.06 eV, as a mean over polarisations. No transition at that point up to 3.0 eV higher has a mean Kane energy of 1 eV.", "The polarisations' onsets lie close together: their spread, from where one reaches 1 per μm to where all do, is 0.03 eV.", "Up to 9 eV, the mean ε₂, smoothed by 0.1 eV, has peaks of 1.4 at 2.5 eV and 4.2 at 8.5 eV.", "The mean index rises by 0.0212 from 656 to 486 nm, for an Abbe number of 58.2, which doesn't count, since the crystal absorbs at or near those wavelengths.", "Sunlight (AM1.5G) offers 8.7 mA/cm² above the band gap of 2.31 eV, of which a film 500 nm thick on a mirror, with no reflection at its front, absorbs 7.5. With only the radiative loss of a perfect absorber with that gap, a film's efficiency would be 13.9%.", "The remaining notes are on the crystal's structure and ground state.", "The crystal's relaxation began in space group F-43m with 13 atoms in the primitive cell, and didn't keep that symmetry.", "The lowest calculated mixture of competing phases rests on the fitted energy of Fe, with which that metal's compounds are usually off by 0.1 eV for each of its atoms, and seldom by over 0.3. Alloys and other metal-rich compounds of Fe are left out in r²SCAN+U, and one of them might lower the mixture."]}, "run_times": {"this_property": ["Our DFT code, HSE06 single point with band energies (26 atoms, 24 k-points, bands at 8 k-points, spin-polarised): 18 min on 16 vCPUs (AMD EPYC).", "Our DFT code, r²SCAN+U single point with independent-particle optics (26 atoms, 96 k-points, 24-point k-mesh for the optics, 266 bands, k·p interpolation between the k-points, spin-polarised): 2.0 min on 16 vCPUs (AMD EPYC).", "Our DFT code, r²SCAN+U single point with independent-particle optics (26 atoms, 96 k-points, 1 k-point for the optics, 97 empty bands, spin-polarised): 4.3 min on 16 vCPUs (AMD EPYC).", "Together these used 6.4 vCPU-hours."]}}